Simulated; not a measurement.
{"formula": "Ca3Pd8Au", "space_group": "R3m", "property": "relaxed structure and formation energy", "method": {"name": "r²SCAN", "program": "dft", "known_error": "On alloys and other crystals with few anions or none in our tests, it missed measured formation enthalpies by 0.05 eV per atom and volumes by 1.5% on average. Its competing phases and elements may have used any of our builds. Put on one zero, their energies agreed within 0.13 meV per atom in nine of ten, but about one magnetic run in fifty ended in another state."}, "notes": ["A learned potential took the relaxation's first steps, and DFT finished it. No distortion of lower symmetry was looked for, except any that an order of spins or orbitals brings, so the crystal may be unstable against one.", "The values with spin–orbit coupling rest on a further run, with no atom moved. All the others leave it out.", "The hull is built from a list of measured and predicted phases of these elements, in the same method. Most of those were relaxed by a learned potential and then loosely by DFT, which in a few left the potential's cell as it was.", "In our tests the cohesive energies of 22 transition metals missed by 0.4 eV per atom on average, and a compound carries its elements' errors in proportion.", "The states at the Fermi level are averaged over about 0.1 eV.", "A label such as Ca1 counts that element's sites, in the structure's order.", "The formation energy is relative to fcc Ca, fcc Pd (ferromagnetic in r²SCAN, unlike the real metal; the moments lower that metal by about 10 meV per Pd atom) and fcc Au.", "Our list of phases has no other structure of this formula, so none was compared."], "structure": {"cell": {"a": 5.358, "c": 26.302}, "sites": [["Ca", "3a", 0, 0, 0], ["Ca", "3a", 0, 0, 0.1302], ["Ca", "3a", 0, 0, 0.5158], ["Pd", "3a", 0, 0, 0.3181], ["Pd", "3a", 0, 0, 0.8184], ["Pd", "9b", 0.167, 0.833, 0.4013], ["Pd", "9b", 0.1668, 0.8332, 0.9021], ["Au", "3a", 0, 0, 0.6364]], "relaxed_in": "r²SCAN", "before_relaxation": {"source": "a calculated one from the Alexandria database", "space_group": "R3m", "cell": {"a": 5.417, "c": 26.493}, "sites": [["Ca", "3a", 0, 0, 0], ["Ca", "3a", 0, 0, 0.1303], ["Ca", "3a", 0, 0, 0.5156], ["Pd", "3a", 0, 0, 0.3182], ["Pd", "3a", 0, 0, 0.8185], ["Pd", "9b", 0.1669, 0.8331, 0.4014], ["Pd", "9b", 0.1668, 0.8332, 0.902], ["Au", "3a", 0, 0, 0.6361]]}}, "values": {"formation_energy_eV_per_atom": -0.577, "energy_above_hull_meV_per_atom": 20, "cohesive_energy_eV_per_atom": 4.12, "band_gap_eV": 0.0, "states_at_fermi_level_per_eV_per_atom": 0.59, "unenhanced_sommerfeld_coefficient_mJ_per_K2_per_mol_of_atoms": 1.4, "density_g_per_cm3": 8.9, "volume_Å3_per_atom": 18.16, "magnetic_order": "none", "formation_energy_with_spin_orbit_eV_per_atom": -0.571, "band_gap_with_spin_orbit_eV": 0.0, "states_at_fermi_level_with_spin_orbit_per_eV_per_atom": 0.6, "dimensions_of_bonding": 3, "is_polar": true, "nearest_neighbours_Å": {"Pd–Pd": 2.67, "Ca–Pd": 3.0, "Pd–Au": 3.01}, "neighbours": {"Ca1": "12 Pd (3 at 3.00, 3 at 3.12 and 6 at 3.22 Å), 3 Au at 3.19 Å and 1 Ca at 3.43 Å", "Ca2": "12 Pd (9 at 3.14 and 3 at 3.17 Å) and 4 Ca (3 at 3.38 and 1 at 3.43 Å)", "Ca3": "12 Pd (6 at 3.02, 3 at 3.20 and 3 at 3.39 Å), 1 Au at 3.17 Å and 3 Ca at 3.38 Å", "Pd1": "6 Pd (3 at 2.67 and 3 at 2.68 Å), 3 Au at 3.12 Å and 3 Ca at 3.12 Å [icosahedron]", "Pd2": "6 Pd at 2.69 Å and 6 Ca (3 at 3.14 and 3 at 3.20 Å) [icosahedron]", "Pd3": "6 Pd (2 at 2.67, 1 at 2.68 and 3 at 2.69 Å), 1 Au at 3.01 Å and 5 Ca (2 at 3.14, 2 at 3.22 and 1 at 3.39 Å) [icosahedron]", "Pd4": "6 Pd (1 at 2.67, 4 at 2.68 and 1 at 2.69 Å), 4 Ca (1 at 3.00, 2 at 3.02 and 1 at 3.17 Å) and 2 Au at 3.22 Å [icosahedron]", "Au": "12 Pd (3 at 3.01, 3 at 3.12 and 6 at 3.22 Å) and 4 Ca (1 at 3.17 and 3 at 3.19 Å)"}, "lowest_mixture_of_other_formulas": [{"formula": "CaPd3", "space_group": "R-3m", "share_of_atoms": 0.5, "formation_energy_eV_per_atom": -0.571, "structure_is_by_analogy": true}, {"formula": "Ca3Pd7Au2", "space_group": "R-3m", "share_of_atoms": 0.5, "formation_energy_eV_per_atom": -0.622, "structure_is_from": "Alexandria"}], "energy_above_that_mixture_meV_per_atom": 20}, "notes_on_the_results": {"notes": ["The relaxed crystal is itself among the listed phases, one from Alexandria.", "No lower state came from starting with parallel or opposed spins."]}, "run_times": {"relaxation_and_ground_state": ["The learned potential PET-MAD, first guess at the structure, which DFT may not use (12 atoms): 14 s on 4 vCPUs (AMD EPYC).", "r²SCAN single point, 11 runs (12 atoms): from 19 s (49 k-points, spin-polarised) to 49 s (196 k-points, spin-polarised, light settings) on 4 vCPUs (AMD EPYC), summing to 7.4 min.", "r²SCAN single point, 2 runs (12 atoms, 196 k-points, spin-polarised, light settings): 19 to 24 s each on 16 vCPUs (AMD EPYC).", "r²SCAN relaxation (12 atoms, 196 k-points, 4 steps): 13 s on 16 vCPUs (AMD EPYC).", "r²SCAN single point with band energies (12 atoms, 242 k-points, bands at 98 k-points): 19 s on 16 vCPUs (AMD EPYC).", "r²SCAN single point with density of states (12 atoms, 108 k-points, 864-point k-mesh for the density of states): 17 s on 16 vCPUs (AMD EPYC).", "r²SCAN+SOC single point with density of states (12 atoms, 108 k-points, 864-point k-mesh for the density of states): 48 s on 16 vCPUs (AMD EPYC).", "Together these used 68 vCPU-minutes."]}}